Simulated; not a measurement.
{"property": "core-level binding energies and their shifts (XPS)", "surface": "α-cristobalite SiO₂(101) with 4.9 single silanols per nm²", "species": "Hf(NEtMe)4 (tetrakis(ethylmethylamido)hafnium), adsorbed whole. No atom of it is within bonding distance of the surface. It accepts 1 hydrogen bond.", "structure_from": "r²SCAN+rVV10 in our DFT code relaxed it, after a search with a learned potential. It's a structure in which the adsorbate stays whole, but not the lowest. In that functional it lies at -1.11 eV from the clean slab and the free adsorbate.", "series": ["Core levels after adsorption of compounds of Hf on α-cristobalite SiO₂(101) with 4.9 single silanols per nm², changing the ligands", "Core levels after adsorption of the compounds M(NEtMe)4 on α-cristobalite SiO₂(101) with 4.9 single silanols per nm², changing the central atom M", "Core levels after adsorption of Hf(NEtMe)4 on hydroxylated crystalline oxides, changing the oxide", "Core levels after adsorption of Hf(NEtMe)4 on hydroxylated SiO₂, changing its form and face", "Core levels after adsorption of Hf(NEtMe)4 on the metals, nitrides and oxides that meet in selective deposition, changing the surface", "Core levels after adsorption of Hf(NEtMe)4 on α-cristobalite SiO₂(101), changing how the surface is ended"], "slab": "The slab was cut from the bulk crystal, with two sheets of tetrahedra. Its lowest layers are held at the bulk's places, and their cut bonds are capped with H. Its top was annealed with the learned potential PET-MAD-S 1.6, and r²SCAN+rVV10 then chose among several forms. Here its cell has 64 O, 32 Si, 48 H, Hf, 12 C and 4 N in all, on 1.63 nm², which makes 0.61 of the added species per nm².", "definition": "A binding energy is the energy that takes one electron out of that atom's core shell, with the other electrons relaxed and the nuclei held, as in the main line of an X-ray photoelectron spectrum (XPS). It counts from the clean face's vacuum level, with the substrate's own lines held where they are on the clean face, as spectra are aligned in practice. A measured spectrum counts from the sample's Fermi level, and so lies several eV lower, so it's the distances between the lines here, the substrate's included, that compare with one. A shift is this line less the other, so that a positive one is a higher binding energy. Its initial-state part is the change in the depth of the shell's Kohn–Sham level without a hole, and its final-state part is the rest, which is negative where the hole is better screened. Satellites, multiplets and vibrations are left out.", "method": "Plane-wave PAW DFT in VASP 6.6.1, in r²SCAN, HSE06 and PBEsol, all on that one structure, with a cutoff of 450 eV, real-space projectors, Gaussian smearing of 0.05 eV, the Γ point, and the Coulomb kernel cut off across the vacuum. The PAW files are O, Si_GW, H, Hf_sv_GW, C and N_GW. Each energy is the difference of two self-consistent total energies, with and without the hole (ΔSCF). The hole is spherical and has no spin, and the rest of the core is frozen. The runs have no spin. The electron leaves the slab. Our own classical correction turns the thin slab, with a hole in every cell, into a thick solid with one hole. It treats the hole as a charge in a layered dielectric (after Komsa and Pasquarello, Phys. Rev. Lett. 110, 095505, 2013), whose permittivity is the slab's own answer to a field in r²SCAN. With a hole the bands' fillings are held, with few or no empty bands, so VASP's warnings of too few bands and of their order are expected. The energy is minimised until a step gains under 3 meV, or for at most 16 steps (twice, if those still gain over 30), in PBEsol from the ground state's orbitals, and then in each other functional from the last one's. That aims at the state which grows out of the ground state, though where the hole pulls an empty level down, electrons can drift into it. Charges are Bader's, from critic2, and count the hole's own. They're only a rough guide to a shift, since a hole makes its atom's basin swell, and the border between two atoms of one element moves easily. So a species' gain of Bader electrons overstates what the hole draws from the slab, most of all where its atom is bonded to the surface. A bond here is a distance within about 0.4 Å of the sum of two covalent radii.", "scale": "The calculation gives only differences, so each functional is made to match one measured line of each element, which no shift depends on: Hf 4f7/2 at 14.2 eV from the Fermi level in hafnium (as given by the X-Ray Data Booklet), with HSE06 made to match r²SCAN on HfCl4 gas instead; N 1s at 405.52 eV in NH3 gas (as given by Jana and Herbert, 2023); C 1s at 290.84 eV in CH4 gas (as given by Wang and Chong, 2025); O 1s at 539.9 eV in H2O gas (as given by Ozaki et al., 2016); Si 2p3/2 at 107.1 eV in SiH4 gas (our estimate from the 107.3 eV that Ozaki et al., 2016 give for Si 2p, which we take for the doublet's centre). ", "known_errors": "Our lab check was on OH, water and small molecules on oxides, half of them on TiO₂. r²SCAN missed 14 measured shifts between two lines of one element in one sample by 0.30 eV on average, or 11% of their mean size (HSE06 by 0.31 eV and PBEsol by 0.29 eV), and by 1.1 at most, and had the right sign in 14 of the 14 of 0.2 eV or more. It missed 4 distances between lines of unlike elements by 0.34 eV on average, or 0.16% (HSE06 by 0.26 eV and PBEsol by 0.53 eV), and by 0.5 at most. That met our own marks. It had no case like this one, with such a species on this sort of substrate, so these values' errors may be larger. A transition metal's own line in a compound is less sure: r²SCAN missed 6 measured shifts of Ti, Cr, Fe and Co between gases by 0.45 eV on average, or 18% (HSE06 by 0.30 eV). The scale of Hf is set in a metallic crystal, and carries over to other materials less well. On such scales r²SCAN's binding energies of gases were off from measurements by -0.1 to +0.1 eV for Sn, -1.2 to -0.3 eV for Ti, -1.1 to -0.3 eV for Cr, +0.3 to +0.4 eV for Fe and +0.2 to +0.9 eV for Co (at most 0.3%), and no other element was tested. A distance between such a line and another element's has that error too, and shifts between like compounds should be surer. On the molecules by which we chose the PAW files, r²SCAN's shifts differed on average from those of all-electron PySCF, whose whole core relaxes, by 0.04 eV for Hf (2%; 3 molecules; 0.25 eV in the final-state part alone), 0.04 eV for N (1%; 8 molecules; 0.02 eV in the final-state part alone), 0.05 eV for C (1%; 10 molecules; 0.03 eV in the final-state part alone), 0.03 eV for O (2%; 8 molecules; 0.05 eV in the final-state part alone) and 0.18 eV for Si (7%; 6 molecules; 0.11 eV in the final-state part alone). In tests on a few insulators and semiconductors, a line moved by 0.03 eV on average and 0.16 at most with the holes twice as far apart, at the same coverage (21 holes, in PBEsol); by 0.03 eV on average and 0.10 at most with a thicker slab (9 holes, in PBEsol); by 0.01 eV on average and 0.08 at most with a finer k-mesh (15 holes, in PBEsol); by 0.03 eV on average and 0.13 at most with a cutoff of 600 eV and exact projectors (9 holes, in r²SCAN). Between our thin slabs of one compound, the distance of the substrate's own lines from each other varies by up to about 0.4 eV (0.7 in SrTiO₃). No shift of a surface species from a free molecule was checked against measurements, and such a one also has the error of the face's vacuum level. The lines are for this coverage, and include the field of the species in the other cells. In three PBEsol tests outside metals, a quarter of the coverage moved a line by 0.14 to 0.37 eV, or 14 to 27% of the species' change to the vacuum level. A line also depends on its structure: bonds 0.02 Å shorter moved one molecule's Hf 4f by 0.22 eV.", "substrate": {"about": "Its own lines are of a hole on one atom near the clean slab's middle, which is only 4 Å under its outermost atoms, moved by their initial-state shifts to the mean of that element's atoms there.", "binding_energy_eV": {"Si 2p3/2": {"r²SCAN": 108.64, "HSE06": 108.69, "PBEsol": 108.4}, "O 1s": {"r²SCAN": 537.97, "HSE06": 537.95, "PBEsol": 537.94}}, "electronic_permittivity_in_the_slab's_middle_in_r²SCAN": 2.2, "change_of_the_vacuum_level_from_the_clean_face's_in_r²SCAN_eV": -0.52}, "lines": [{"line": "Hf 4f7/2", "atom": "Hf1", "which_is": "Hf in Hf(NEtMe)4 (which has no bond to the surface), bonded to 4 N", "atoms_like_it_with_itself": 1, "bond_lengths_ang": {"N": [2.01, 2.01, 2.03, 2.15]}, "height_over_the_clean_face's_outermost_heavy_atom_ang": 3.1, "binding_energy_eV": {"r²SCAN": 20.37, "HSE06": 20.36, "PBEsol": 20.06}, "shifts": [{"from": "free Hf(NEtMe)4's Hf bonded to 4 N", "eV": {"r²SCAN": 0.23, "HSE06": 0.23, "PBEsol": 0.2}, "initial-state_part_in_r²SCAN_eV": 0.76, "final-state_part_in_r²SCAN_eV": -0.53}], "in_r²SCAN": {"bader_charge_without_and_with_the_hole_e": [2.31, 2.3], "species'_gain_of_bader_electrons_with_the_hole": 0.06, "correction_for_the_hole's_images_already_included_eV": 2.37}}, {"line": "N 1s", "atom": "N2", "which_is": "N in Hf(NEtMe)4 (which has no bond to the surface), bonded to 2 C and Hf", "atoms_like_it_with_itself": 4, "bond_lengths_ang": {"C": [1.45, 1.45], "Hf": [2.03]}, "height_over_the_clean_face's_outermost_heavy_atom_ang": 5.1, "binding_energy_eV": {"r²SCAN": 402.96, "HSE06": 403.0, "PBEsol": 403.11}, "shifts": [{"from": "free Hf(NEtMe)4's N bonded to 2 C and Hf", "eV": {"r²SCAN": 0.21, "HSE06": 0.18, "PBEsol": 0.18}, "initial-state_part_in_r²SCAN_eV": 0.66, "final-state_part_in_r²SCAN_eV": -0.45}], "in_r²SCAN": {"bader_charge_without_and_with_the_hole_e": [-1.31, -1.21], "species'_gain_of_bader_electrons_with_the_hole": 0.05, "range_of_the_like_atoms'_initial-state_shifts_from_this_one_eV": [-0.11, 0.34], "correction_for_the_hole's_images_already_included_eV": 2.48}}, {"line": "C 1s", "atom": "C3", "which_is": "C in Hf(NEtMe)4 (which has no bond to the surface), bonded to 3 H and N", "atoms_like_it_with_itself": 4, "bond_lengths_ang": {"H": [1.09, 1.1, 1.1], "N": [1.45]}, "height_over_the_clean_face's_outermost_heavy_atom_ang": 5.7, "binding_energy_eV": {"r²SCAN": 290.82, "HSE06": 290.84, "PBEsol": 290.77}, "shifts": [{"from": "free Hf(NEtMe)4's C bonded to 3 H and N (the mean of 4 such atoms, at 290.79 eV in r²SCAN, which lie from 290.73 to 290.92)", "eV": {"r²SCAN": 0.03, "HSE06": 0.02, "PBEsol": 0.01}, "initial-state_part_in_r²SCAN_eV": 0.38, "final-state_part_in_r²SCAN_eV": -0.35}], "in_r²SCAN": {"bader_charge_without_and_with_the_hole_e": [0.33, -0.74], "species'_gain_of_bader_electrons_with_the_hole": 0.05, "range_of_the_like_atoms'_initial-state_shifts_from_this_one_eV": [-0.01, 0.36], "correction_for_the_hole's_images_already_included_eV": 2.53}}, {"line": "C 1s", "atom": "C4", "which_is": "C in Hf(NEtMe)4 (which has no bond to the surface), bonded to 2 H, N and C", "atoms_like_it_with_itself": 4, "bond_lengths_ang": {"H": [1.09, 1.1], "N": [1.45], "C": [1.53]}, "height_over_the_clean_face's_outermost_heavy_atom_ang": 3.8, "binding_energy_eV": {"r²SCAN": 290.91, "HSE06": 290.94, "PBEsol": 290.9}, "shifts": [{"from": "free Hf(NEtMe)4's C bonded to 2 H, N and C", "eV": {"r²SCAN": 0.09, "HSE06": 0.09, "PBEsol": 0.06}, "initial-state_part_in_r²SCAN_eV": 0.61, "final-state_part_in_r²SCAN_eV": -0.52}], "in_r²SCAN": {"bader_charge_without_and_with_the_hole_e": [0.42, -0.73], "species'_gain_of_bader_electrons_with_the_hole": 0.04, "range_of_the_like_atoms'_initial-state_shifts_from_this_one_eV": [-0.35, 0.19], "correction_for_the_hole's_images_already_included_eV": 2.41}}, {"line": "C 1s", "atom": "C5", "which_is": "C in Hf(NEtMe)4 (which has no bond to the surface), bonded to 3 H and C", "atoms_like_it_with_itself": 3, "bond_lengths_ang": {"H": [1.09, 1.09, 1.09], "C": [1.51]}, "height_over_the_clean_face's_outermost_heavy_atom_ang": 1.3, "binding_energy_eV": {"r²SCAN": 289.87, "HSE06": 289.89, "PBEsol": 289.81}, "shifts": [{"from": "free Hf(NEtMe)4's C bonded to 3 H and C", "eV": {"r²SCAN": -0.22, "HSE06": -0.22, "PBEsol": -0.28}, "initial-state_part_in_r²SCAN_eV": 0.52, "final-state_part_in_r²SCAN_eV": -0.74}], "in_r²SCAN": {"bader_charge_without_and_with_the_hole_e": [-0.02, -1.12], "species'_gain_of_bader_electrons_with_the_hole": 0.05, "range_of_the_like_atoms'_initial-state_shifts_from_this_one_eV": [-0.22, 0.0], "correction_for_the_hole's_images_already_included_eV": 2.27}}, {"line": "C 1s", "atom": "C6", "which_is": "C in Hf(NEtMe)4 (which has no bond to the surface), bonded to 3 H and C", "atoms_like_it_with_itself": 1, "bond_lengths_ang": {"H": [1.09, 1.09, 1.09], "C": [1.52]}, "height_over_the_clean_face's_outermost_heavy_atom_ang": 5.6, "binding_energy_eV": {"r²SCAN": 290.44, "HSE06": 290.45, "PBEsol": 290.4}, "shifts": [{"from": "free Hf(NEtMe)4's C bonded to 3 H and C", "eV": {"r²SCAN": 0.31, "HSE06": 0.31, "PBEsol": 0.26}, "initial-state_part_in_r²SCAN_eV": 0.85, "final-state_part_in_r²SCAN_eV": -0.54}], "in_r²SCAN": {"bader_charge_without_and_with_the_hole_e": [-0.04, -1.12], "species'_gain_of_bader_electrons_with_the_hole": 0.06, "correction_for_the_hole's_images_already_included_eV": 2.52}}], "agreement_of_the_functionals": {"shifts_whose_sign_they_agree_on": 4, "shifts_whose_sign_they_disagree_on": 0, "other_shifts_within_0.1_eV_of_zero_in_one_or_more": 2, "their_mean_span": "0.04 eV, or 20% of the shifts' mean size"}, "structure": {"about": "In Å, with z along the outward normal. The atoms with lines are numbered, and the rest of the species and the slab's nearest atoms follow.", "cell_ang": [[12.857, 0.0, 0.0], [-2.052, 12.692, 0.0], [0.0, 0.0, 26.0]], "atoms": ["Hf1 0.00 0.00 0.00", "N2 0.01 -0.53 1.96", "C3 0.74 -1.64 2.54", "C4 1.48 2.79 0.63", "C5 -2.22 2.09 -1.82", "C6 -1.56 1.33 2.40", "C -2.91 0.89 -1.20", "N -2.00 -0.16 -0.76", "C -2.80 -1.21 -0.11", "H -1.56 2.58 -1.10", "H -1.62 1.81 -2.69", "H -2.96 2.82 -2.15", "H -3.62 0.46 -1.94", "H -3.54 1.22 -0.36", "H -3.42 -0.80 0.70", "H -3.48 -1.70 -0.82", "H -2.17 -1.98 0.33", "C 0.83 4.17 0.51", "N 0.89 1.79 -0.23", "C 1.11 2.03 -1.65", "H -0.24 4.12 0.74", "H 0.94 4.57 -0.50", "H 1.30 4.88 1.20", "H 2.55 2.88 0.41", "H 1.40 2.44 1.66", "H 0.57 2.90 -2.03", "H 0.76 1.17 -2.24", "H 2.18 2.15 -1.88", "C -0.76 0.17 2.97", "H -2.29 0.99 1.67", "H -0.91 2.07 1.92", "H -2.11 1.85 3.19", "H -0.09 0.54 3.76", "H -1.45 -0.53 3.47", "H 1.32 -2.16 1.77", "H 0.06 -2.37 3.01", "H 1.44 -1.30 3.32", "C 3.47 -0.53 -0.90", "C 2.41 -1.34 -1.63", "N 1.14 -1.38 -0.92", "C 0.48 -2.68 -1.02", "H 4.41 -0.53 -1.47", "H 3.67 -0.98 0.08", "H 3.16 0.50 -0.74", "H 2.78 -2.36 -1.76", "H 2.27 -0.93 -2.65", "H 1.12 -3.48 -0.63", "H 0.23 -2.93 -2.06", "H -0.45 -2.69 -0.45", "H -1.78 -0.89 -2.19", "H 7.50 0.95 -2.97", "H -4.19 -1.60 -3.15", "H 1.07 5.00 -3.18", "O 0.17 4.86 -3.48", "H -1.73 -3.84 -3.28", "O 4.02 1.68 -3.50", "O -0.29 0.38 -4.45", "O 0.08 8.16 -3.09", "O 8.80 3.52 -4.46", "O -1.85 -1.38 -3.10", "H 3.75 4.07 -3.03", "O 7.15 1.83 -3.13", "H 4.93 1.65 -3.17", "O 1.39 9.91 -4.48", "O -1.21 9.71 -4.88", "O 2.22 0.60 -5.15", "O -1.59 -4.79 -3.42", "O -5.11 -1.57 -3.47", "O 0.83 2.75 -5.00", "O -2.87 0.24 -4.91", "H -0.38 7.32 -3.03", "Si -1.56 -0.63 -4.50", "Si 0.73 1.19 -5.40"]}, "run_times": ["the ground state of a slab in VASP, in PBEsol and then r²SCAN and then HSE06, with its answer to a field (161 atoms): 2,625 s on 16 vCPUs (AMD EPYC).", "a core hole of a slab in VASP, in PBEsol and then r²SCAN and then HSE06, 6 runs (161 atoms): 908 to 1,480 s each on 16 vCPUs (AMD EPYC, Intel Xeon)."]}